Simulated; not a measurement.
{"title": "On β-ZrF₄(100), one Zr atom takes 2 OCH₃ in exchange for the surface's halide", "sort": "ligand exchange", "process": "A model of a step in thermal atomic layer etching. Materials and reagents are varied systematically, so this pair needn't be a known or workable etch.", "surface": "β-ZrF₄(100). The reacting atom is one of the top Zr atoms, chosen for its low coordination. It starts with 6 F as neighbours, of which 1 F is terminal.", "notation": "Each energy is that of its equation's right side less the left, so it's negative where energy is released. What isn't in square brackets is a gas.", "series": [{"series": "On fluorides and fluorinated surfaces, a metal atom takes 2 OCH₃ in exchange for the surface's halide", "what_changes": "the surface", "here": "β-ZrF₄(100)"}, {"series": "On surfaces of ZrF₄, a metal atom takes 2 OCH₃ in exchange for the surface's halide", "what_changes": "the face or the site", "here": "β-ZrF₄(100)"}, {"series": "On β-ZrF₄(100), one Zr atom takes 2 of an anionic ligand in exchange for the surface's halide", "what_changes": "the ligand", "here": "OCH₃"}, {"series": "On β-ZrF₄(100), one Zr atom takes one OCH₃ after another", "what_changes": "their number", "here": 2}], "method": {"slab": "The slab was cut from the crystal, at r²SCAN+rVV10's lattice, as a stoichiometric and nonpolar one whose ending the learned potential PET-MAD chose. Both its sides were relaxed in r²SCAN+rVV10 before its lowest atoms were held. For this record DFT relaxed all but the 54 held atoms of the slab's 160 (Zr₃₂F₁₂₈), in a periodic cell of 12.59 by 12.59 Å at 75° (1.54 nm²) that is 32.5 Å high.", "dft": "Plane-wave PAW DFT in our DFT code, with a cutoff of 570 eV (around which the plane waves fade out), the Γ point alone, Gaussian smearing of 0.02 eV and a dipole correction. Each gas is one molecule in a box, at the same cutoff. Structures were converged on r²SCAN+rVV10's own forces, to 0.03 eV/Å unless a doubt says otherwise, by our optimiser, in which a learned potential only chooses the next point. Each energy is then a single point with a search for lower electronic states, magnetic ones included. The values in HSE06-D3(BJ), rev-vdW-DF2, RPBE and ωB97M-V are such single points on r²SCAN+rVV10's structures, and not those methods' own minima or saddles. RPBE has no dispersion term, so can put a state that dispersion binds, as it does a large adsorbed molecule, far too high.", "search": "Each changed surface was searched with the potential PET-MAD-S 1.6, learned from r²SCAN without spin, with D3(BJ) added, in 144 to 480 relaxations from random starts, short hot dynamics, ligands placed anew and hops of anions. Only forms in which every ligand is whole and bonded to the reacting atom, and no other metal atom has moved by over 1.6 Å, were counted. Those counts include a deeper search, from new starts and with more moves of anions, for the surface with 2 OCH₃ on its Zr atom and 2 F fewer and the surface without its Zr atom and 4 F. The vacancy was also searched without the limit on moves, which gained 0.1 eV at most. Molecules' shapes and spins were searched with the learned potential OrbMol-v2. DFT relaxed the lowest one or few of each, and its own lowest is given. A lower form may exist.", "crystal": "The bulk crystal is ZrF₄ in the space group C2/c, relaxed in r²SCAN+rVV10, with a 3×3×4 mesh of k-points."}, "known_errors": ["This sort missed our check against the temperatures at which chlorosilanes and TiCl₄ begin to etch fluoride powders, which tests only an order. Over 17 cases, the energy of an atom's whole removal from one flat face in r²SCAN+rVV10 put 28 of 38 like pairs (74%) in the measured order, where the mark was 75% and chance gives 50%. Those cases rest on seven slabs, and no other ligand or sort of surface was tested.", "A search with twice the effort and another seed led DFT to a form of one of the changed surfaces over 0.1 eV lower in 11 of 46 repeated cases (by up to 1.33 eV). Those repeats were made without any deeper search. On halides, slabs with 1.5 to 2.1 times the atoms changed 12 cases' energies by 0.076 eV on average (2.1% of their mean size), and by at most 0.22. VASP, on the same structures and where it found the same total moments, changed 26 cases' energies by 0.035 eV on average (1.3% of their mean size), and by at most 0.18. A finer k-mesh changed 24 cases' energies by 0.007 eV on average (0.2% of their mean size), and by at most 0.08.", "With two or more ligands on the atom, one search alone can miss a far lower form. ", "Molecules and crystals passed our check of the changes between like cases, against measured or tabulated enthalpies, which include the vibrations that these energies lack. r²SCAN+rVV10's mean errors, with their shares of the enthalpies' mean size, were 0.17 eV (5%) for 19 sublimations of halides, 0.10 eV (9%) for 13 gaseous dimers and adducts, 0.31 eV (33%) for 9 gas reactions that each exchange two to four F for Cl (half of it from InF₃ alone) and 0.33 eV (35%) for 4 reactions that form gaseous acetylacetonates. In the first two groups its values mostly lie above the enthalpies. On r²SCAN+rVV10's structures the four shares were 4, 8, 50 and 52% in HSE06-D3(BJ); 11, 10, 39 and 46% in rev-vdW-DF2; 43, 42, 41 and 53% in RPBE; 4, 5, 35 and 24% in ωB97M-V.", "Energies are electronic ones, extrapolated to no smearing, with no zero-point, thermal or entropy terms and no spin–orbit coupling. They hold for this slab and coverage, and the slab's size wasn't varied for this case.", "These are differences between minima. No barrier was calculated, nor any decomposition of the ligands, and each gas is the one written molecule, though some would condense or form larger ones."], "values": [{"quantity": "energy to take up the last ligand from its acid", "definition": "[the surface with 1 OCH₃ on its Zr atom and 1 F fewer] + CH₃OH → [the surface with 2 OCH₃ on its Zr atom and 2 F fewer] + HF", "eV": {"r²SCAN+rVV10": 0.28, "HSE06-D3(BJ)": 0.27, "rev-vdW-DF2": 0.26, "RPBE": 0.57, "ωB97M-V": 0.27}, "agreement": "The 4 methods with dispersion agree on the sign, and span 0.02 eV, or 7% of r²SCAN+rVV10's value. RPBE, without dispersion, has the same sign as r²SCAN+rVV10."}, {"quantity": "energy for the atom to leave with its ligands", "definition": "[the surface with 2 OCH₃ on its Zr atom and 2 F fewer] → [the surface without its Zr atom and 4 F] + ZrF₂(OCH₃)₂", "eV": {"r²SCAN+rVV10": 4.05, "HSE06-D3(BJ)": 3.66, "rev-vdW-DF2": 3.15, "RPBE": 0.86, "ωB97M-V": 4.07}, "agreement": "The 4 methods with dispersion agree on the sign, and span 0.92 eV, or 23% of r²SCAN+rVV10's value. RPBE, without dispersion, has the same sign as r²SCAN+rVV10."}, {"quantity": "energy for the atom to leave as its plain halide", "definition": "[the starting surface] → [the surface without its Zr atom and 4 F] + ZrF₄", "eV": {"r²SCAN+rVV10": 3.45, "HSE06-D3(BJ)": 3.1, "rev-vdW-DF2": 2.56, "RPBE": 0.65, "ωB97M-V": 3.49}, "agreement": "The 4 methods with dispersion agree on the sign, and span 0.93 eV, or 27% of r²SCAN+rVV10's value. RPBE, without dispersion, has the same sign as r²SCAN+rVV10."}, {"quantity": "energy of the whole removal from this site", "definition": "[the starting surface] + 2 CH₃OH → [the surface without its Zr atom and 4 F] + ZrF₂(OCH₃)₂ + 2 HF", "eV": {"r²SCAN+rVV10": 4.28, "HSE06-D3(BJ)": 3.83, "rev-vdW-DF2": 3.33, "RPBE": 1.57, "ωB97M-V": 4.28}, "agreement": "The 4 methods with dispersion agree on the sign, and span 0.95 eV, or 22% of r²SCAN+rVV10's value. RPBE, without dispersion, has the same sign as r²SCAN+rVV10."}, {"quantity": "energy of the whole removal from the bulk crystal", "definition": "[one Zr atom's share of the bulk crystal] + 2 CH₃OH → ZrF₂(OCH₃)₂ + 2 HF", "eV": {"r²SCAN+rVV10": 3.43, "HSE06-D3(BJ)": 3.02, "rev-vdW-DF2": 2.66, "RPBE": 1.3, "ωB97M-V": 3.41}, "agreement": "The 4 methods with dispersion agree on the sign, and span 0.77 eV, or 22% of r²SCAN+rVV10's value. RPBE, without dispersion, has the same sign as r²SCAN+rVV10."}, {"quantity": "energy to take up the last ligand from another reagent", "definition": "[the surface with 1 OCH₃ on its Zr atom and 1 F fewer] + Si(CH₃)₃(OCH₃) → [the surface with 2 OCH₃ on its Zr atom and 2 F fewer] + SiF(CH₃)₃", "eV": {"r²SCAN+rVV10": -0.26, "HSE06-D3(BJ)": -0.24, "rev-vdW-DF2": -0.24, "RPBE": -0.05, "ωB97M-V": -0.25}, "agreement": "The 4 methods with dispersion agree on the sign, and span 0.02 eV, or 8% of r²SCAN+rVV10's value. RPBE, without dispersion, has the same sign as r²SCAN+rVV10."}, {"quantity": "energy of the whole removal from this site by that reagent", "definition": "[the starting surface] + 2 Si(CH₃)₃(OCH₃) → [the surface without its Zr atom and 4 F] + ZrF₂(OCH₃)₂ + 2 SiF(CH₃)₃", "eV": {"r²SCAN+rVV10": 3.19, "HSE06-D3(BJ)": 2.81, "rev-vdW-DF2": 2.33, "RPBE": 0.34, "ωB97M-V": 3.24}, "agreement": "The 4 methods with dispersion agree on the sign, and span 0.91 eV, or 29% of r²SCAN+rVV10's value. RPBE, without dispersion, has the same sign as r²SCAN+rVV10."}], "notes": ["In the search for the surface with 2 OCH₃ on its Zr atom and 2 F fewer, the learned potential met a form 0.12 eV below its own lowest, in which a ligand was no longer bonded to the reacting atom, and which DFT didn't calculate. That form was passed over, so the state may be metastable."], "states": {"about": "All of these are r²SCAN+rVV10's, unless a key names another method. An atom's number is its place in the cell, and a bonded neighbour is any atom within about 1.3 times the sum of the covalent radii. A slab's gap and edges are those of the whole thin slab at its k-points, surface states and underside included, so they aren't the material's own. Where a molecule has no bound empty level, its LUMO is a state of its box. The dipole is the whole cell's, and is positive where its positive end is on top. Numbers differ from state to state. Positions are those of the reacting atom, its ligands and their bonded neighbours, or of the atoms around a vacancy, with the vacuum along +z.", "each": [{"state": "the starting surface", "formula": "Zr₃₂F₁₂₈", "bonded_neighbours_Å": {"Zr25": "F143 1.87, F133 2.02, F110 2.03, F119 2.04, F124 2.05, F116 2.12"}, "bonds_that_tie_it_to_the_surface_Å": {"Zr25": [2.02, 2.03, 2.04, 2.05, 2.12]}, "bader_charges_e": {"Zr25": 2.88}, "gap_eV": {"r²SCAN+rVV10": 5.56, "HSE06-D3(BJ)": 7.06}, "band_edges_from_the_vacuum_eV": {"r²SCAN+rVV10": {"highest_filled": -10.82, "lowest_empty": -5.26}, "HSE06-D3(BJ)": {"highest_filled": -11.98, "lowest_empty": -4.92}}, "dipole_e_Å": 0.01, "positions_Å": "Zr25 15.18 11.83 17.91; F110 17.09 11.22 18.23; F116 15.98 12.85 16.23; F119 13.26 11.81 17.20; F124 15.23 10.32 16.52; F133 14.82 13.74 18.44; F143 14.66 11.03 19.52"}, {"state": "the surface with 1 OCH₃ on its Zr atom and 1 F fewer", "formula": "Zr₃₂CH₃OF₁₂₇", "other_starts_relaxed_by_dft_lie_higher_by_eV": [0.0, 0.26, 0.44], "bonded_neighbours_Å": {"Zr25": "O160 1.86, F133 2.04, F119 2.06, F110 2.06, F124 2.07, F116 2.15"}, "bonds_that_tie_it_to_the_surface_Å": {"Zr25": [2.04, 2.06, 2.06, 2.07, 2.15]}, "ligands'_bonds_to_metal_atoms_Å": ["OCH₃: O160–Zr25 1.86"], "rise_from_its_starting_place_Å": 0.01, "bader_charges_e": {"Zr25": 2.8, "O160": -1.16, "sum over the ligands": -0.48}, "gap_eV": {"r²SCAN+rVV10": 3.89, "HSE06-D3(BJ)": 5.06}, "dipole_e_Å": 0.42}, {"state": "the surface with 2 OCH₃ on its Zr atom and 2 F fewer", "formula": "Zr₃₂C₂H₆O₂F₁₂₆", "other_starts_relaxed_by_dft_lie_higher_by_eV": [0.0, 0.0, 0.26], "bonded_neighbours_Å": {"Zr25": "O159 1.87, O164 2.10, F119 2.07, F110 2.07, F124 2.10, F116 2.15, C165 2.89"}, "bonds_that_tie_it_to_the_surface_Å": {"Zr25": [2.07, 2.07, 2.1, 2.15]}, "ligands'_bonds_to_metal_atoms_Å": ["OCH₃: O159–Zr25 1.87", "OCH₃: O164–Zr24 2.28, O164–Zr25 2.10"], "rise_from_its_starting_place_Å": 0.02, "bader_charges_e": {"Zr25": 2.77, "O159": -1.17, "O164": -1.22, "sum over the ligands": -1.13}, "gap_eV": {"r²SCAN+rVV10": 3.83, "HSE06-D3(BJ)": 5.0}, "band_edges_from_the_vacuum_eV": {"r²SCAN+rVV10": {"highest_filled": -8.3, "lowest_empty": -4.46}, "HSE06-D3(BJ)": {"highest_filled": -9.12, "lowest_empty": -4.12}}, "dipole_e_Å": 0.68, "positions_Å": "Zr24 13.88 15.67 17.97; Zr25 15.17 11.84 17.93; F110 17.12 11.24 18.23; F116 15.98 12.86 16.22; F119 13.27 11.93 17.11; F124 15.24 10.35 16.44; O159 14.55 10.74 19.31; C160 14.12 9.74 20.20; H161 14.25 10.09 21.23; H162 13.06 9.53 20.03; H163 14.71 8.84 20.04; O164 14.95 13.79 18.67; C165 15.16 13.73 20.11; H166 15.79 14.55 20.41; H167 15.65 12.79 20.38; H168 14.19 13.78 20.62"}, {"state": "CH₃OH", "formula": "CH₄O", "bonded_neighbours_Å": {"H1": "O2 0.96"}, "bader_charges_e": {"H1": 0.56, "O2": -1.11}}, {"state": "HF", "formula": "HF", "bonded_neighbours_Å": {"H1": "F2 0.92"}, "bader_charges_e": {"H1": 0.72, "F2": -0.72}}, {"state": "the surface without its Zr atom and 4 F", "formula": "Zr₃₁F₁₂₄", "other_starts_relaxed_by_dft_lie_higher_by_eV": [0.0, 0.06, 0.11, 0.2], "bonded_neighbours_Å": {"F121": "Zr27 1.91", "F129": "Zr24 1.89", "F109": "Zr21 1.89", "Zr24": "F139 1.89, F129 1.89, F114 2.02, F115 2.12, F140 2.15, F120 2.17", "Zr21": "F109 1.89, F137 1.89, F138 2.05, F110 2.08, F112 2.13, F124 2.15", "Zr23": "F144 1.86, F111 2.04, F113 2.07, F116 2.07, F132 2.08, F123 2.09", "Zr26": "F89 2.03, F69 2.04, F120 2.05, F91 2.05, F67 2.09, F131 2.10, F128 2.11", "F116": "Zr23 2.07, Zr7 2.21"}, "gap_eV": {"r²SCAN+rVV10": 5.34, "HSE06-D3(BJ)": 6.87}, "dipole_e_Å": -0.05, "positions_Å": "Zr21 18.72 9.60 18.00; Zr23 11.12 11.19 16.97; Zr24 13.94 15.61 17.89; Zr26 16.74 14.57 15.05; F109 17.22 10.01 19.06; F116 12.07 10.85 15.17; F121 15.20 10.43 16.27; F129 13.27 13.93 18.42"}, {"state": "ZrF₂(OCH₃)₂", "formula": "ZrC₂H₆O₂F₂", "bonded_neighbours_Å": {"Zr1": "O4 1.91, O9 1.91, F2 1.92, F3 1.92"}, "bader_charges_e": {"Zr1": 2.67, "F2": -0.72, "F3": -0.72, "O4": -1.24, "O9": -1.24}, "homo_lumo_gap_eV": {"r²SCAN+rVV10": 6.53, "HSE06-D3(BJ)": 7.3}, "positions_Å": "Zr1 8.06 7.62 9.52; F2 9.68 6.70 9.04; F3 6.71 6.34 10.01; O4 8.40 8.77 11.01; C5 8.62 9.72 12.00; H6 8.48 10.73 11.60; H7 7.92 9.57 12.83; H8 9.64 9.64 12.39; O9 7.45 8.63 8.01; C10 7.01 9.49 7.00; H11 7.74 9.52 6.19; H12 6.05 9.14 6.60; H13 6.88 10.50 7.39"}, {"state": "ZrF₄", "formula": "ZrF₄", "bonded_neighbours_Å": {"Zr1": "F5 1.90, F3 1.90, F2 1.90, F4 1.90"}, "bader_charges_e": {"Zr1": 2.75, "F5": -0.69}}, {"state": "Si(CH₃)₃(OCH₃)", "formula": "SiC₄H₁₂O", "bonded_neighbours_Å": {"Si1": "O14 1.65, C6 1.86, C10 1.87, C2 1.87"}, "bader_charges_e": {"Si1": 3.05, "C10": -0.73, "O14": -1.42}}, {"state": "SiF(CH₃)₃", "formula": "SiC₃H₉F", "bonded_neighbours_Å": {"Si1": "F2 1.61, C11 1.86, C3 1.86, C7 1.86"}, "bader_charges_e": {"Si1": 3.06, "F2": -0.88, "C11": -0.75}}]}, "run_times": ["r²SCAN+rVV10 relaxation in our DFT code, with the learned potential PET-MAD choosing the steps, 19 runs (155 to 168 atoms): 52 to 516 s each on 16 vCPUs (AMD EPYC, Intel Xeon).", "r²SCAN+rVV10 single point in our DFT code, with a search for lower electronic states, 19 runs (155 to 168 atoms): 105 to 706 s each on 16 vCPUs (AMD EPYC, Intel Xeon).", "search for low forms with the learned potential PET-MAD and D3(BJ), 5 runs (155 to 168 atoms): 2,111 to 4,299 s each on 16 vCPUs (AMD EPYC, Intel Xeon).", "search for low forms with the learned potential PET-MAD and D3(BJ), 3 runs (155 to 160 atoms): 2,904 to 3,748 s each on 32 vCPUs (AMD EPYC).", "rev-vdW-DF2 single point in our DFT code, with a search for lower electronic states, 5 runs (155 to 168 atoms): 51 to 255 s each on 16 vCPUs (AMD EPYC, Intel Xeon).", "RPBE single point in our DFT code, with a search for lower electronic states, 5 runs (155 to 168 atoms): 42 to 97 s each on 16 vCPUs (AMD EPYC, Intel Xeon).", "HSE06-D3(BJ) single point in our DFT code, with a search for lower electronic states, 2 runs (155 to 160 atoms): 21 to 23 s each on one H200.", "ωB97M-V single point in our DFT code, with a search for lower electronic states (160 atoms): 59 s on one H200.", "HSE06-D3(BJ) single point in our DFT code, with a search for lower electronic states, 2 runs (164 to 168 atoms): 616 to 1,407 s each on 16 vCPUs (AMD EPYC, Intel Xeon).", "a run of our DFT code that needed more memory, 2 runs (164 to 168 atoms): 951 to 1,294 s each on 16 vCPUs (AMD EPYC, Intel Xeon).", "ωB97M-V single point in our DFT code, with a search for lower electronic states, 2 runs (164 to 168 atoms): 1,920 to 3,982 s each on 32 vCPUs (AMD EPYC, Intel Xeon).", "search for a molecule's low forms with the learned potential OrbMol-v2, 6 runs (2 to 18 atoms): 9 to 34 s each on 8 vCPUs (AMD EPYC, Intel Xeon).", "r²SCAN+rVV10 relaxation of a molecule in our DFT code, with the learned potential OrbMol-v2 choosing the steps, 6 runs (2 to 18 atoms): 12 to 36 s each on 16 vCPUs (AMD EPYC).", "r²SCAN+rVV10 single point of a molecule in our DFT code, with a search for lower electronic states, 6 runs (2 to 18 atoms): 32 to 233 s each on 8 vCPUs (AMD EPYC, Intel Xeon).", "rev-vdW-DF2 single point of a molecule in our DFT code, with a search for lower electronic states, 6 runs (2 to 18 atoms): 18 to 117 s each on 8 vCPUs (AMD EPYC, Intel Xeon).", "RPBE single point of a molecule in our DFT code, with a search for lower electronic states, 6 runs (2 to 18 atoms): 9 to 66 s each on 8 vCPUs (AMD EPYC, Intel Xeon).", "HSE06-D3(BJ) single point of a molecule in our DFT code, with a search for lower electronic states, 3 runs (2 to 14 atoms): 19 to 38 s each on 8 vCPUs (AMD EPYC).", "ωB97M-V single point of a molecule in our DFT code, with a search for lower electronic states, 2 runs (2 to 6 atoms): 66 to 80 s each on 8 vCPUs (AMD EPYC).", "HSE06-D3(BJ) single point in our DFT code, with a search for lower electronic states (155 atoms): 22 s on one H100.", "ωB97M-V single point in our DFT code, with a search for lower electronic states, 2 runs (155 atoms): 62 to 63 s each on one H100.", "HSE06-D3(BJ) single point of a molecule in our DFT code, with a search for lower electronic states (13 atoms): 41 s on 16 vCPUs (AMD EPYC).", "ωB97M-V single point of a molecule in our DFT code, with a search for lower electronic states (13 atoms): 123 s on 16 vCPUs (AMD EPYC).", "HSE06-D3(BJ) single point of a molecule in our DFT code, with a search for lower electronic states, 2 runs (5 to 18 atoms): 10 to 12 s each on one H200.", "ωB97M-V single point of a molecule in our DFT code, with a search for lower electronic states, 3 runs (5 to 18 atoms): 14 to 20 s each on one H200.", "a run of our DFT code that needed more memory (14 atoms): 55 s on 8 vCPUs (AMD EPYC).", "r²SCAN+rVV10 single point of the bulk crystal in our DFT code, with a search for lower electronic states (30 atoms): 18 s on 16 vCPUs (AMD EPYC).", "rev-vdW-DF2 single point of the bulk crystal in our DFT code, with a search for lower electronic states (30 atoms): 11 s on 16 vCPUs (AMD EPYC).", "RPBE single point of the bulk crystal in our DFT code, with a search for lower electronic states (30 atoms): 10 s on 16 vCPUs (AMD EPYC).", "HSE06-D3(BJ) single point of the bulk crystal in our DFT code, with a search for lower electronic states (30 atoms): 23 s on one H200.", "ωB97M-V single point of the bulk crystal in our DFT code, with a search for lower electronic states (30 atoms): 36 s on one H200."]}